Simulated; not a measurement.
{"formula": "CsRbPtH2", "space_group": "R3m", "property": "band gap", "method": {"name": "HSE06, without phonons or spin–orbit coupling, but for the values that name the coupling", "program": "dft", "known_error": "In our tests on nine compounds of Pd, Pt or Ir without moments, none an oxide, fluoride or chloride, HSE06 missed the measured gap by 0.3 eV on average, either way."}, "notes": ["HSE06's band edges were sought on its k-mesh, at points where the ground state's bands lie at or near their edges, and where its own levels pointed to a narrower gap. So a place that symmetry doesn't fix is usually taken from those bands, and is only rough.", "The change that spin–orbit coupling makes to the gap is from HSE06 made self-consistent with it.", "Coordinates of k are in the reciprocal axes of the conventional cell."], "values": {"band_gap_eV": 3.23, "gap_type": "indirect", "valence_top_at": "near k = (0.33, 0.33, 0)", "conduction_bottom_at": "near k = (0, 0.36, 0.11)", "least_direct_gap_eV": 3.37, "least_direct_gap_at": "near k = (0.06, 0.39, 0.13)", "band_gap_with_spin_orbit_eV": 3.01, "least_direct_gap_with_spin_orbit_eV": 3.05}, "structure": {"cell": {"a": 5.33, "c": 17.868}, "sites": [["Cs", "3a", 0, 0, 0], ["Rb", "3a", 0, 0, 0.4905], ["Pt", "3a", 0, 0, 0.7427], ["H", "3a", 0, 0, 0.6494], ["H", "3a", 0, 0, 0.8348]], "relaxed_in": "r²SCAN+rVV10", "starting_structure": "a calculated one from the Open Quantum Materials Database"}, "ground_state": {"method": "r²SCAN+rVV10", "program": "dft", "energy_above_hull_meV_per_atom": 24, "band_gap_eV": 2.52, "band_gap_with_spin_orbit_eV": 2.07, "magnetic_order": "none"}, "run_times": {"this_property": ["HSE06 single point with band energies, 3 runs (5 atoms): from 8 s (108 k-points, bands at 1 k-point) to 10 s (108 k-points, bands at 3 k-points) on 16 vCPUs, summing to 26 s.", "HSE06+SOC single point with band energies (5 atoms, 25 k-points, bands at 4 k-points): 27 s on 16 vCPUs (AMD EPYC).", "Together these used 14 vCPU-minutes."]}}